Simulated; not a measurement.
{"material": "amorphous SiO₂/largely crystalline HfO₂ with an oxide layer of 50% Al and 50% Ba", "family": "dipole layers between amorphous silica and largely crystalline hafnia", "design": {"dopant": "Ba", "codopant": "Al", "share": 50}, "added_cations_1e14_per_cm2": {"Al": 3.63, "Ba": 3.63}, "method": "Learned potentials made this structure. NEP89 quenched the two films, and PET-MAD relaxed them, and then, with every mass set to 25 u, melted the middle of the stack at 5000 K, held it at 3200 K for 4.5 ps, cooled it to 1400 K in 9 ps and then to 100 K, and relaxed it. r²SCAN at 500 eV (PAW, Γ point, dipole correction) then relaxed it for up to 12 steps, towards 0.12 eV/Å. Atoms tagged 0 stayed where the potentials put them, and those tagged 2 moved as one body. The undoped stacks' and crystalline oxides' values were calculated beforehand in the DFT code, with the same PAW files. A threshold shift is the vacuum step of a blank, which is the same stack with a layer of HfO₂, less this stack's.", "check_against_measurements": "This method missed its check: for six elements, differences between mean shifts were 0.32 V off, where 0.25 was allowed and predicting no change gives 0.44. That supports a large change's direction, and not its size. The other quantities are unchecked. Measured with Al alone, in other stacks: +40 mV for each 10¹⁴/cm² (Suarez-Segovia et al., IEEE Electron Device Letters), and +0.12 V for 0.56 nm of its oxide (Zheng et al., IEEE Transactions on Electron Devices, 2022). No measured shift was compared for Ba.", "limits": "There is no silicon channel, gate metal or fixed charge, and the layer was put at the interface by hand. The potentials have no explicit long-range electrostatics. PET-MAD's energies favour large dipoles more than r²SCAN's do, so it probably exaggerates differences between layers. The slab's free faces can set its gap. The melt's height is fixed by an assumed volume for each oxide, which the added thickness mostly repeats.", "note": "This is one small glass. Its step scatters from glass to glass by 0.6 to 1.2 V, depending on the layer, so only the mean of many is a prediction. A state's shares are as the DFT code divides it among the atoms, and another division would give other shares.", "zero_of_the_shifts": "The blank only adds HfO₂ to HfO₂, which should shift nothing, yet its vacuum step lies 0.26 ± 0.05 V from that of the stack with no layer, for an unknown cause. So the zero of these shifts is unsure by about that much, and those from the blank were mostly more negative than the measured ones.", "threshold_shift_of_all_cells_V": {"mean": -0.695, "standard_error": 0.081, "cells": 128, "mean_from_the_stack_with_no_layer": -0.43}, "r2SCAN": {"vacuum_step_hafnia_less_silica_eV": 0.133, "slab_gap_eV": 3.82, "highest_filled_state_shares": {"O": 0.95, "Si": 0.0, "Hf": 0.04, "Al": 0.0, "Ba": 0.0}, "lowest_empty_state_shares": {"O": 0.71, "Si": 0.15, "Hf": 0.02, "Al": 0.02, "Ba": 0.1}, "threshold_shift_V": -1.991, "largest_force_left_eV_per_angstrom": 0.621, "dopants": {"Al": {"effective_coordination_number": 4.17, "oxygen_bond_angstrom": 1.784, "share_of_its_oxygens_on_Si": 0.21, "share_of_its_oxygens_on_Hf": 0.71}, "Ba": {"effective_coordination_number": 4.86, "oxygen_bond_angstrom": 2.693, "share_of_its_oxygens_on_Si": 0.41, "share_of_its_oxygens_on_Hf": 0.68}}, "Si_O_Si_bridges": 43, "oxygens_on_one_Si": 10, "O_O_bonds": 0}, "structure_from_the_learned_potentials": {"cell_angstrom": [10.5, 10.5, 29.0], "elements": "O O Si O Si O O O O O Si Si O O O O O O O Si O O Si O O O O O Si O O O O Si O Si O Si O O Si O O O Si O O O Si O Si Si Si Si Si O O O O O O O O O Si Si Si Si O Si O Si Hf O O O Hf Hf O O O O O O Hf Hf O O O O O O O O O O O O O O O Hf Hf O O Hf Hf O O Hf Hf O O O Hf O O Hf Hf Hf O Hf O O O O O Hf O O Hf Hf O Hf O O O O Hf Hf O O Hf Hf O O Al Ba Al O O O O O Ba O Al O Ba Ba O Al", "tags": "000100110111100000111011001101010000010101100100101111111100111110000000112212212121222121111221222222112111122221221122112121122211211112121112111111111111111111", "positions_angstrom": [[3.497, 2.172, 6.168], [4.709, 10.22, 8.495], [0.591, 2.062, 8.53], [7.399, 2.564, 9.099], [2.102, 1.363, 6.178], [1.678, 7.81, 5.07], [0.828, 2.071, 10.135], [2.913, 3.348, 11.167], [9.574, 1.588, 8.186], [8.414, 0.678, 10.531], [6.804, 3.955, 9.616], [8.538, 5.773, 11.458], [5.454, 3.861, 10.536], [1.025, 2.388, 5.513], [9.637, 4.157, 6.261], [4.038, 8.484, 5.722], [7.383, 0.137, 8.137], [5.687, 0.768, 6.328], [5.194, 7.897, 10.391], [4.063, 4.498, 11.074], [9.58, 6.512, 10.441], [10.448, 8.305, 8.803], [4.62, 1.002, 9.486], [7.941, 4.49, 10.639], [1.365, 6.654, 7.451], [8.922, 6.267, 7.882], [7.774, 8.086, 9.5], [2.408, 7.927, 9.718], [2.509, 8.99, 5.828], [9.138, 0.033, 14.558], [2.26, 10.498, 5.303], [3.212, 0.954, 10.27], [4.19, 7.248, 8.099], [8.236, 1.189, 9.005], [9.948, 6.637, 5.536], [6.011, 10.142, 7.47], [7.526, 5.428, 5.841], [3.893, 7.247, 9.662], [5.747, 3.474, 6.243], [6.925, 9.372, 11.714], [4.978, 2.168, 6.783], [4.196, 4.931, 12.613], [9.285, 5.377, 12.778], [4.911, 2.234, 8.426], [9.001, 5.64, 6.39], [2.826, 6.11, 14.595], [5.216, 6.1, 6.203], [1.629, 1.094, 7.727], [1.747, 0.292, 13.834], [0.963, 3.523, 7.89], [1.983, 5.382, 15.811], [9.178, 7.314, 9.095], [7.071, 0.468, 11.455], [2.169, 1.907, 11.05], [4.275, 6.034, 13.851], [3.648, 5.731, 10.16], [1.17, 1.124, 15.152], [1.625, 1.452, 12.508], [6.573, 4.87, 8.296], [2.074, 9.091, 7.381], [7.271, 6.797, 11.718], [5.746, 0.963, 10.657], [9.444, 3.168, 15.537], [7.282, 1.321, 12.811], [6.76, 8.028, 10.797], [6.244, 4.941, 6.689], [4.938, 7.596, 6.731], [1.471, 7.997, 8.376], [6.199, 8.6, 7.003], [1.042, 6.544, 5.852], [1.518, 5.007, 5.568], [0.704, 3.779, 6.288], [10.015, 1.038, 19.403], [4.655, 10.156, 20.348], [6.379, 6.479, 22.114], [9.879, 3.956, 21.925], [6.545, 2.636, 19.935], [8.129, 5.364, 22.407], [8.124, 9.243, 23.86], [8.253, 10.463, 20.282], [6.379, 3.955, 21.923], [8.242, 5.342, 20.304], [2.878, 6.479, 22.116], [9.42, 0.017, 17.759], [4.628, 5.365, 22.406], [1.127, 0.116, 22.392], [8.132, 6.804, 23.927], [6.412, 4.062, 18.718], [9.878, 1.236, 22.106], [1.134, 5.356, 20.224], [7.123, 7.759, 19.664], [4.253, 1.788, 16.391], [2.827, 3.687, 18.469], [4.626, 9.244, 23.864], [4.628, 6.803, 23.93], [0.453, 1.979, 17.638], [6.376, 9.207, 21.911], [4.627, 3.99, 23.876], [9.879, 6.482, 22.105], [4.626, 1.548, 23.921], [9.879, 9.21, 21.909], [6.379, 7.954, 23.497], [6.343, 5.913, 19.453], [5.8, 6.396, 17.574], [2.878, 9.205, 21.91], [2.392, 2.285, 17.078], [9.934, 4.183, 19.729], [3.376, 0.194, 13.871], [2.842, 0.969, 18.752], [1.127, 5.364, 22.405], [9.879, 7.952, 23.492], [1.129, 3.99, 23.877], [1.128, 1.548, 23.923], [0.755, 2.586, 20.136], [2.878, 7.953, 23.497], [2.877, 1.231, 22.105], [4.096, 9.46, 16.445], [4.466, 9.075, 14.531], [9.878, 2.698, 23.504], [6.378, 2.697, 23.503], [1.102, 9.388, 13.552], [9.697, 1.239, 16.177], [8.127, 3.99, 23.879], [8.658, 2.547, 19.697], [2.876, 3.955, 21.921], [6.309, 9.29, 17.708], [4.494, 5.648, 20.228], [4.626, 0.115, 22.391], [1.123, 6.803, 23.927], [6.378, 1.231, 22.108], [5.75, 0.557, 16.845], [2.851, 9.531, 19.676], [8.128, 1.548, 23.925], [2.756, 6.224, 19.145], [9.778, 4.892, 17.938], [4.688, 2.45, 20.546], [0.996, 10.376, 20.266], [1.127, 9.243, 23.863], [2.818, 2.598, 20.093], [8.128, 0.118, 22.391], [6.284, 1.097, 18.688], [1.713, 7.866, 19.536], [6.514, 9.629, 19.703], [2.878, 2.697, 23.501], [5.953, 10.331, 14.621], [2.418, 6.082, 17.206], [6.42, 6.148, 15.903], [9.717, 7.874, 19.604], [9.459, 4.832, 16.223], [0.408, 5.649, 15.488], [2.344, 3.795, 15.705], [7.387, 1.401, 15.955], [4.478, 7.504, 13.238], [4.016, 8.009, 18.739], [4.572, 2.629, 14.09], [5.369, 5.242, 14.774], [7.509, 0.543, 14.41], [8.114, 5.876, 15.766], [9.847, 7.746, 14.206], [9.79, 2.945, 13.044], [5.679, 7.728, 15.555], [5.067, 8.085, 17.272]]}, "structure_after_r2SCAN": {"cell_angstrom": [10.5, 10.5, 29.0], "elements": "O O Si O Si O O O O O Si Si O O O O O O O Si O O Si O O O O O Si O O O O Si O Si O Si O O Si O O O Si O O O Si O Si Si Si Si Si O O O O O O O O O Si Si Si Si O Si O Si Hf O O O Hf Hf O O O O O O Hf Hf O O O O O O O O O O O O O O O Hf Hf O O Hf Hf O O Hf Hf O O O Hf O O Hf Hf Hf O Hf O O O O O Hf O O Hf Hf O Hf O O O O Hf Hf O O Hf Hf O O Al Ba Al O O O O O Ba O Al O Ba Ba O Al", "tags": "000100110111100000111011001101010000010101100100101111111100111110000000112212212121222121111221222222112111122221221122112121122211211112121112111111111111111111", "positions_angstrom": [[3.497, 2.172, 6.168], [4.709, 10.22, 8.495], [0.591, 2.062, 8.53], [7.408, 2.567, 9.082], [2.102, 1.363, 6.178], [1.678, 7.81, 5.07], [0.858, 2.042, 10.131], [2.914, 3.304, 11.155], [9.574, 1.588, 8.186], [8.442, 0.659, 10.514], [6.818, 3.952, 9.62], [8.569, 5.758, 11.454], [5.462, 3.836, 10.517], [1.025, 2.388, 5.513], [9.637, 4.157, 6.261], [4.038, 8.484, 5.722], [7.383, 0.137, 8.137], [5.687, 0.768, 6.328], [5.208, 7.864, 10.356], [4.069, 4.458, 11.081], [9.596, 6.5, 10.422], [10.448, 8.305, 8.803], [4.657, 0.998, 9.491], [7.968, 4.471, 10.637], [1.365, 6.654, 7.451], [8.922, 6.267, 7.882], [7.772, 8.068, 9.485], [2.41, 7.904, 9.714], [2.509, 8.99, 5.828], [9.364, -0.108, 14.404], [2.26, 10.498, 5.303], [3.246, 0.914, 10.254], [4.19, 7.248, 8.099], [8.236, 1.189, 9.005], [9.948, 6.637, 5.536], [6.011, 10.142, 7.47], [7.526, 5.428, 5.841], [3.894, 7.212, 9.666], [5.747, 3.474, 6.243], [6.942, 9.342, 11.677], [4.978, 2.168, 6.783], [4.234, 4.878, 12.604], [9.37, 5.385, 12.749], [4.911, 2.234, 8.426], [9.001, 5.64, 6.39], [3.049, 6.073, 14.601], [5.216, 6.1, 6.203], [1.629, 1.094, 7.727], [2.16, 0.351, 13.85], [0.963, 3.523, 7.89], [2.191, 5.206, 15.711], [9.178, 7.314, 9.094], [7.11, 0.433, 11.451], [2.207, 1.849, 11.045], [4.465, 6.05, 13.778], [3.651, 5.693, 10.152], [1.388, 1.067, 15.108], [1.663, 1.249, 12.454], [6.573, 4.87, 8.296], [2.074, 9.091, 7.381], [7.28, 6.752, 11.686], [5.797, 0.962, 10.645], [9.527, 3.088, 15.449], [7.365, 1.229, 12.824], [6.763, 7.991, 10.79], [6.244, 4.941, 6.689], [4.938, 7.596, 6.731], [1.471, 7.997, 8.376], [6.199, 8.6, 7.003], [1.042, 6.544, 5.852], [1.518, 5.007, 5.568], [0.704, 3.779, 6.288], [10.198, 0.773, 19.292], [4.822, 9.88, 20.17], [6.564, 6.193, 21.954], [10.064, 3.67, 21.764], [6.725, 2.428, 19.778], [8.314, 5.078, 22.246], [8.31, 8.957, 23.7], [8.464, 10.177, 20.113], [6.564, 3.668, 21.762], [8.406, 5.051, 20.14], [3.064, 6.192, 21.956], [9.688, -0.21, 17.582], [4.813, 5.078, 22.246], [1.312, -0.17, 22.232], [8.317, 6.518, 23.766], [6.579, 3.82, 18.513], [10.063, 0.949, 21.946], [1.301, 5.067, 20.081], [7.32, 7.51, 19.482], [4.472, 1.664, 16.36], [2.984, 3.49, 18.377], [4.811, 8.958, 23.704], [4.814, 6.517, 23.769], [0.561, 1.908, 17.528], [6.561, 8.921, 21.75], [4.812, 3.704, 23.715], [10.064, 6.195, 21.944], [4.812, 1.262, 23.761], [10.064, 8.924, 21.748], [6.564, 7.667, 23.337], [6.538, 5.677, 19.261], [6.012, 6.234, 17.388], [3.064, 8.918, 21.75], [2.577, 2.116, 16.973], [10.114, 3.904, 19.551], [3.769, 0.511, 13.77], [2.965, 0.759, 18.59], [1.313, 5.078, 22.245], [10.064, 7.666, 23.331], [1.314, 3.704, 23.717], [1.313, 1.261, 23.763], [0.93, 2.302, 20.025], [3.064, 7.667, 23.337], [3.063, 0.945, 21.945], [4.171, 9.374, 16.366], [4.385, 9.053, 14.417], [10.064, 2.411, 23.344], [6.563, 2.41, 23.342], [2.047, 9.219, 13.88], [9.829, 1.121, 16.099], [8.312, 3.704, 23.718], [8.834, 2.286, 19.533], [3.062, 3.668, 21.761], [6.424, 9.05, 17.564], [4.702, 5.404, 20.064], [4.812, -0.171, 22.23], [1.309, 6.517, 23.766], [6.563, 0.945, 21.948], [5.9, 0.336, 16.745], [3.012, 9.265, 19.524], [8.313, 1.262, 23.765], [2.921, 5.948, 19.061], [9.952, 4.826, 17.827], [4.879, 2.174, 20.389], [1.178, 10.099, 20.108], [1.312, 8.956, 23.703], [2.994, 2.348, 19.975], [8.313, -0.168, 22.231], [6.505, 0.845, 18.571], [1.897, 7.589, 19.484], [6.701, 9.377, 19.56], [3.063, 2.411, 23.34], [6.111, 10.078, 14.587], [2.502, 5.882, 17.133], [6.636, 6.158, 15.729], [9.9, 7.56, 19.456], [9.624, 4.747, 16.123], [0.615, 5.435, 15.311], [2.619, 3.653, 15.573], [7.596, 1.177, 15.877], [4.539, 7.491, 13.07], [4.141, 7.743, 18.568], [5.134, 2.712, 14.22], [5.677, 5.24, 14.535], [7.67, 0.288, 14.344], [8.351, 5.89, 15.642], [10.367, 7.677, 14.188], [9.97, 2.97, 13.04], [5.585, 7.58, 15.391], [5.143, 7.902, 17.123]]}, "run_times": ["melt and quench of 2 cells with the learned potential PET-MAD, 64 runs (162 atoms): 2,515 to 5,271 s each on 4 vCPUs (AMD EPYC, Intel Xeon).", "r²SCAN relaxation, 128 runs (162 atoms): 84 to 915 s each on 16 vCPUs (AMD EPYC, Intel Xeon).", "HSE06 single point, 4 runs (162 atoms): 379 to 1,149 s each on 16 vCPUs (AMD EPYC, Intel Xeon)."]}